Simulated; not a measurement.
{"formula": "CsAgPtF6", "space_group": "P312", "property": "band gap", "method": {"name": "HSE06, without phonons or spin–orbit coupling, but for the values that name the coupling", "program": "dft", "known_error": "We have no test on such crystals, and in our tests on nine compounds of Pd, Pt or Ir without moments, none an oxide, fluoride or chloride, HSE06 missed the measured gap by 0.3 eV on average, either way."}, "notes": ["If this gap lies between the filled and the empty d levels of Pt, excitations within that shell can absorb light far below it.", "HSE06's band edges were sought on its k-mesh, at points where the ground state's bands lie at or near their edges, and where its own levels pointed to a narrower gap. So a place that symmetry doesn't fix is usually taken from those bands, and is only rough.", "The change that spin–orbit coupling makes to the gap is from HSE06 made self-consistent with it.", "Coordinates of k are in the reciprocal axes of the conventional cell."], "values": {"band_gap_eV": 4.37, "gap_type": "direct", "valence_top_at": "near k = (0.67, −0.33, 0.05)", "conduction_bottom_at": "near k = (0.67, −0.33, 0.05)", "least_direct_gap_eV": 4.37, "band_gap_with_spin_orbit_eV": 4.33, "gap_type_with_spin_orbit": "indirect, but nearly direct", "least_direct_gap_with_spin_orbit_eV": 4.35}, "structure": {"cell": {"a": 6.03, "c": 6.07}, "sites": [["Cs", "1a", 0, 0, 0], ["Ag", "1d", "1/3", "2/3", 0.5], ["Pt", "1f", "2/3", "1/3", 0.5], ["F", "6l", 0.4025, 0.0619, 0.6792]], "relaxed_in": "r²SCAN", "starting_structure": "a calculated one from the Alexandria database"}, "ground_state": {"method": "r²SCAN", "program": "dft", "energy_above_hull_meV_per_atom": 27, "band_gap_eV": 2.75, "band_gap_with_spin_orbit_eV": 2.69, "magnetic_order": "none"}, "run_times": {"this_property": ["HSE06 single point with band energies, 2 runs (9 atoms): 17 s (4×4×4 k-mesh, bands at 3 k-points) and 22 s (3×3×3 k-mesh, bands at 2 k-points) on 16 vCPUs (AMD EPYC).", "HSE06+SOC single point with band energies (9 atoms, 3×3×3 k-mesh, bands at 2 k-points): 2.1 min on 16 vCPUs (Intel Xeon).", "Together these used 44 vCPU-minutes."]}}